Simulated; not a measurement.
{"property": "migration barrier of a dopant or an impurity", "host": "GaAs", "host_structure": "zinc-blende", "guest": "Al", "defect": "interstitial Al", "charge": 3, "unpaired_electrons": 0, "choice_of_charge": "A rough first look in r²SCAN tried the charges +3 and +1. This one was taken as the lowest of those over part of the gap. It needn't be the stable one at a given Fermi level.", "definition": "The highest point of the lowest path that was found on which the guest can travel without end in at least one direction, counted from the defect's lowest form (a form is a relaxed local minimum), at a fixed charge and spin. As for diffusion in equilibrium, the path needn't pass through that form, though a guest that starts there has to get out of it first. The guest may take a host atom's site while that atom stays beside it (within 3.3 Å for the lowest form, unless the path has a lower one, and about 4.7 Å on the way, or 0.3 Å more in the larger cell). It leaves out the energy to form the defect, and any trapping at others.", "method": "Plane-wave PAW DFT in our DFT code, on the host's r²SCAN lattice, with the supercell fixed and all atoms free. Forms were relaxed from many starts and joined by climbing-image elastic bands, in r²SCAN at 420 eV, in 64 sites with 2×2×2 k-points. The search then went on from its low forms and hops in 216 sites with one mean-value k-point. In all it took 60 relaxations and 25 bands in r²SCAN. r²SCAN's barrier is from single points on the deciding structures, at 520 eV with 2×2×2 k-points. HSE06's adds to each of those the change from r²SCAN to HSE06 in the 64-site cell, where both relaxed the forms and the bands. HSE06 had no search of its own. The barrier has no spin polarisation. Single points at 420 eV, with the searches' k-points, then tested the lowest form and the highest saddle against r²SCAN's triplet and, if that lay under 2.5 eV above, against a start with opposite spins. Warnings about magnetism can come from those. A charged cell has a uniform background, and no correction, which would nearly cancel in a barrier. There is no zero-point, thermal, spin–orbit or added dispersion term.", "known_errors": "Against measured barriers of interstitials, r²SCAN missed 13 in covalent semiconductors, mostly silicon, by 0.11 eV on average (at worst 0.75 too low); 5 of H, Li and He in TiO₂, SnO₂ and In₂O₃ by 0.42 eV on average (at worst 1.15 too low); and 10 loosely measured ones, most in nitrides, by 0.43 eV on average (at worst 1.15 too low). HSE06 did about as well. None was of a halogen or in HfO₂, ZrO₂ or Al₂O₃, and a measured barrier can include trapping or be along a harder direction. The search can miss a lower form or path. A second one, with other random starts and twice the effort, moved 3 of 97 barriers by over 0.1 eV. VASP, on the same structures, came within 0.02 eV of 18 r²SCAN barriers of closed-shell defects in hosts with a gap, on average, and 0.11 at worst.", "migration_barrier_eV": {"r2SCAN": 0.92, "HSE06": 0.95}, "r2SCAN_barrier_is_for_travel": "in all three dimensions", "directions": {"about": "These are r²SCAN's as relaxed, and those by extent count from form A. Directions and planes are in the conventional cell, and stand for their equivalents, which together may span more dimensions than one path does. All but the lowest had a lighter search, and so are upper bounds.", "r2SCAN_barriers_by_extent_of_travel_eV": {"in all three dimensions": 0.92}}, "path": {"about": "Structures and energies here are r²SCAN's as relaxed, before the final single points, and energies count from form A. A letter stands for all of a form's copies by symmetry, and a hop may be taken either way. Up to five of the lowest forms are listed, with those on the path. Other atoms than those named may lie well off their sites.", "forms": {"A": {"r2SCAN_energy_eV": 0.0, "is": "Al between the sites. Nearest to the guest are 4 As at 2.48 Å and 6 Ga at 2.98 Å."}, "B": {"r2SCAN_energy_eV": 0.45, "is": "Al on a site of Ga, with a displaced Ga atom 3.0 Å from it. Nearest to the guest are 4 As at 2.43 to 2.53 Å and 1 Ga at 2.97 Å."}, "C": {"r2SCAN_energy_eV": 0.72, "is": "Al between the sites. Nearest to the guest are 4 Ga at 2.66 Å and 6 As at 2.80 to 2.83 Å."}, "D": {"r2SCAN_energy_eV": 0.86, "is": "Al on a site of Ga, with a displaced Ga atom 2.6 Å from it. Nearest to the guest are 4 As at 2.43 to 2.52 Å and 1 Ga at 2.61 Å."}}, "hops": [{"hop": 1, "between": ["A", "C"], "largest_moves": "Al by 2.5 Å", "r2SCAN_energies_along_it_eV": [0.0, 0.27, 0.75, 0.92, 0.81, 0.72], "is_the_highest": true}], "a_sequence_of_hops_that_repeats": [1, 1], "at_the_highest_saddle": "Nearest to the guest are 3 As at 2.46 to 2.47 Å and 3 Ga at 2.62 Å."}, "r2SCAN_as_relaxed_by_sites_in_the_supercell_eV": {"64": 0.88, "216": 0.92, "64, for the larger cell's form and saddle": 0.88}, "structures": {"about": "The cells are the host's r²SCAN ones. The atoms are those within 4.5 Å of the guest, in Å from it, as r²SCAN relaxed them. The saddle needn't lie beside the lowest form.", "space_group": "F-43m (216)", "conventional_cell_ang": [[5.667, 0.0, 0.0], [0.0, 5.667, 0.0], [0.0, 0.0, 5.667]], "supercell_ang": [[0.0, 0.0, 17.001], [17.001, 0.0, 0.0], [0.0, 17.001, 0.0]], "lowest_form": ["Al 0.00 0.00 0.00", "As 1.43 1.43 1.43", "As -1.43 1.43 -1.43", "As 1.43 -1.43 -1.43", "As -1.43 -1.43 1.43", "Ga 2.98 0.00 0.00", "Ga 0.00 2.98 0.00", "Ga 0.00 0.00 -2.98", "Ga 0.00 -2.98 0.00", "Ga 0.00 0.00 2.98", "Ga -2.98 0.00 0.00"], "highest_saddle": ["Al 0.00 0.00 0.00", "As 2.35 0.52 0.52", "As -0.52 0.52 -2.35", "As -0.52 -2.35 0.52", "Ga -2.21 -0.99 -0.99", "Ga 0.99 -0.99 2.21", "Ga 0.99 2.21 -0.99", "Ga -1.93 1.93 1.93", "As -0.52 0.51 3.39", "As -3.39 0.51 0.52", "As -0.52 3.39 0.52", "Ga 0.95 -3.77 -0.95", "Ga 0.95 -0.95 -3.77", "Ga 3.77 -0.95 -0.95", "As 2.35 -2.35 -2.35"]}, "warnings_in_any_run_including_those_set_aside": {"cutoff_below_recommended": "The cutoff of 420 eV is below the recommended 500 eV.", "neb_end_point": "The last end point is at least 0.683 eV higher than another geometry on the same side of the energy maximum, so the barrier from this end point is underestimated.", "lost_moment": "An atom or the cell lost its initial magnetic moment."}, "run_times": ["a first look at one charge, with several r²SCAN relaxations side by side, in our DFT code (65 atoms): 614 s on 16 vCPUs (AMD EPYC).", "a stretch of the search, which is many r²SCAN relaxations and elastic bands, in our DFT code, 3 runs (65 atoms): 2,112 to 6,108 s each on 16 vCPUs (AMD EPYC).", "r²SCAN single point, in our DFT code, 2 runs (65 atoms): 83 to 99 s each on 16 vCPUs (AMD EPYC).", "a stretch of the search, which is many r²SCAN relaxations and elastic bands, in our DFT code (217 atoms): 2,408 s on 32 vCPUs (AMD EPYC).", "r²SCAN single point, at the higher cutoff and on the finer mesh, in our DFT code, 2 runs (217 atoms): 618 to 635 s each on 16 vCPUs (AMD EPYC).", "relaxations in r²SCAN and then in HSE06, in our DFT code (65 atoms): 282 s on 16 vCPUs (AMD EPYC).", "elastic bands in r²SCAN and then in HSE06, with their ends' relaxations, in our DFT code (65 atoms): 1,072 s on 16 vCPUs (AMD EPYC).", "HSE06 single point, in our DFT code (65 atoms): 265 s on 16 vCPUs (AMD EPYC).", "r²SCAN single points that test a closed shell against spin-polarised states, in our DFT code (217 atoms): 803 s on 32 vCPUs (AMD EPYC).", "r²SCAN and HSE06 single points that test a closed shell against spin-polarised states, in our DFT code, 2 runs (65 atoms): 1,710 to 1,948 s each on 16 vCPUs (AMD EPYC)."]}